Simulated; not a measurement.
{"formula": "Ca3Ni6Cu2Al", "space_group": "R-3m", "property": "electric field gradients and quadrupole couplings", "method": {"name": "r²SCAN", "program": "our DFT code", "known_error": "In our tests on 74 crystals, 83 quadrupole couplings of various elements lay typically 10% from the measured ones, and within 25% four times in five, though small ones can be far off."}, "notes": ["The gradients are for atoms at rest. Vzz is the tensor's principal value of largest size. A coupling is the size of eQVzz/h, for the isotope's tabulated quadrupole moment Q (Stone, IAEA, INDC(NDS)-0833, 2021). A site's number counts its element's sites in the structure's order.", "The gradient at Ni is less sure than the known error says. In our repeats of gradients over 0.3 × 10²¹ V/m² that passed our other checks, our DFT code's and VASP's sizes differed by over a quarter at 17 of 48 sites of Ni and 12 of 44 of Ir, against 4% of all others."], "caution": "Some of these results are doubtful; see the notes after them.", "structure": {"cell": {"a": 5.11, "c": 23.715}, "sites": [["Ca", "3a", 0, 0, 0], ["Ca", "6c", 0, 0, 0.1375], ["Ni", "18h", 0.1649, 0.8351, 0.2507], ["Cu", "6c", 0, 0, 0.3334], ["Al", "3b", 0, 0, 0.5]], "relaxed_in": "r²SCAN", "starting_structure": "a calculated one from the Open Quantum Materials Database"}, "values": {"sites": {"Ca1": {"Vzz_1e21_V_per_m2": 2.93, "asymmetry": 0.0, "isotope": "43Ca", "quadrupole_coupling_size_MHz": 2.89, "highest_NQR_line_MHz": 0.62}, "Ca2": {"Vzz_1e21_V_per_m2": 0.52, "asymmetry": 0.0, "isotope": "43Ca", "quadrupole_coupling_size_MHz": 0.516, "highest_NQR_line_MHz": 0.111}, "Ni": {"Vzz_1e21_V_per_m2": -3.46, "asymmetry": 0.26, "isotope": "61Ni", "quadrupole_coupling_size_MHz": 13.6, "highest_NQR_line_MHz": 6.85}, "Cu": {"Vzz_1e21_V_per_m2": -5.41, "asymmetry": 0.0, "Vzz_axis": "along c", "isotope": "63Cu", "quadrupole_coupling_size_MHz": 28.8, "highest_NQR_line_MHz": 14.4}, "Al": {"Vzz_1e21_V_per_m2": -2.49, "asymmetry": 0.0, "isotope": "27Al", "quadrupole_coupling_size_MHz": 8.82, "highest_NQR_line_MHz": 2.65}}}, "ground_state": {"method": "r²SCAN", "program": "our DFT code", "energy_above_hull_meV_per_atom": 37, "magnetic_order": "none"}, "notes_on_the_results": {"notes": ["By Löwdin's projections, Cu's d orbitals hold 9.74 electrons, and dxy + dx²−y² − (dxz + dyz)/2 − dz² is +0.03, with z along the axis of Vzz. These counts move charge from anions to cations, so they compare only between sites with like neighbours, and to about 0.03 electron. A positive imbalance makes Vzz more positive, but uneven p orbitals, which aren't counted, often outweigh it.", "At Ca1, Ca2, Ni and Al, a coarser mesh of k-points may change the gradient by up to a quarter, or by 0.04 × 10²¹ V/m² where it is small."]}, "run_times": {"this_property": ["Our DFT code, r²SCAN single point with electric field gradients (12 atoms, 1,323 k-points): 16 s on 16 vCPUs (AMD EPYC).", "Our DFT code, r²SCAN single point with electric field gradients (12 atoms, 500 k-points): 31 s on 4 vCPUs (AMD EPYC).", "Our DFT code, r²SCAN single point (12 atoms, 500 k-points): 40 s on 4 vCPUs (AMD EPYC).", "Together these used 9.0 vCPU-minutes."]}}